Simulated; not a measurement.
{"formula": "Mg8Pd2Zn", "space_group": "C2/m", "property": "surface energy and work function", "of": {"face": "(1 0 0)", "terminations": ["half a plane of Mg, with Zn at 0.35 Å beneath it as cut", "half a plane of Mg, with Mg at 1.19 Å and Mg at 2.03 Å beneath it as cut"]}, "method": {"name": "r²SCAN on a slab", "program": "dft", "known_error": "In our r²SCAN tests, work functions were 0.2 eV too low on average and up to 0.7 (37 faces of 16 crystals), and five elements' mean surface energies within 21% of measurement; compounds' are untested."}, "notes": ["The surface stress is rough: in our test on one face of a metal, it went from 0.8 to 1.9 N/m with the mesh and the thickness.", "The cut leaves half of one plane on each side, and a face that ends in a whole plane can have very different values.", "The cut breaks 21.7 Mg–Mg (3.00 to 3.26 Å), 10.0 Mg–Zn (2.78 to 2.90 Å) and 1.7 Mg–Pd (2.69 Å) bonds per nm², for the two new faces together.", "The slab's two sides differ, so its energy and stress are their means, and any pair of numbers is in the order of the terminations.", "The slab is bare and stoichiometric. A learned potential (PET-OMat) chose its cut and starting positions, from which r²SCAN relaxed it, with its middle held. A reconstruction may have been missed, and no other thickness was tried."], "values": {"mean_surface_energy_J_per_m2": 0.96, "work_function_eV": [3.8, 3.38], "mean_tensile_surface_stress_averaged_over_directions_N_per_m": 0.7, "outer_atoms_move_out_from_slab_middle_A": [{"Mg": 0.0}, {"Mg": -0.16}]}, "structure": {"cell": {"a": 15.147, "b": 4.535, "c": 6.609, "beta": 112.72}, "sites": [["Mg", "4i", 0.11, 0, 0.4474], ["Mg", "4i", 0.1702, 0, 0.9313], ["Mg", "4i", 0.3173, 0, 0.7419], ["Mg", "4i", 0.4749, 0, 0.2457], ["Pd", "4i", 0.3144, 0, 0.3291], ["Zn", "2a", 0, 0, 0]], "relaxed_in": "r²SCAN", "starting_structure": "a calculated one from the Alexandria database", "slab": {"atoms": 44, "thickness_A": 14.0, "surface_cell": {"a": 6.61, "b": 9.07, "gamma": 90.0}}}, "ground_state": {"method": "r²SCAN", "program": "dft", "energy_above_hull_meV_per_atom": 30, "magnetic_order": "none"}, "notes_on_the_results": {"notes": ["Another cut of this face gives 0.91 J/m², as the mean of its two sides.", "Another cut of this face gives 0.99 J/m²."]}, "run_times": {"this_property": ["The learned potential PET-OMat, first guess at the structure, which DFT may not use (11 atoms): 7 s on 4 vCPUs (Intel Xeon).", "The learned potential PET-OMat, screening and relaxations of candidate slabs, 3 runs (at most 112 atoms): from 60 s (1 face) to 13 min (15 faces) on 16 vCPUs (AMD EPYC), summing to 16 min.", "r²SCAN relaxation in a fixed cell, 5 runs (cell with vacuum): from 37 s (44 atoms, 24 k-points, 4 steps) to 73 s (33 atoms, 24 k-points, 4 steps) on 16 vCPUs, summing to 4.4 min.", "r²SCAN single point, 9 runs: from 22 s (11 atoms, 1,080 k-points) to 64 s (44 atoms, 54 k-points, cell with vacuum) on 16 vCPUs (AMD EPYC), summing to 5.9 min.", "Together these used 7.0 vCPU-hours.", "These runs were for 5 cuts of its faces together."]}}